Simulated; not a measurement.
{"formula": "C16H16O6", "space_group": "P-1", "property": "Bader charges", "method": {"name": "r²SCAN+rVV10, with Bader's analysis of the density", "program": "our DFT code", "known_error": "In our tests on over 100 crystals, our DFT code's and VASP's mean charges of an element differed by 0.01 e in the median, and by about 0.3 e at most, in perchlorates, where our DFT code's match a calculation with all the electrons."}, "notes": ["Sites are numbered by element in the order of the structure's list, and are given only where an element's atoms differ by 0.05 e or more.", "A Bader charge is not an oxidation state: in a salt it's usually smaller, and in an alloy it also counts how the atoms share the space.", "Our own script averages the atoms' charges, and gives any maximum of the density on a bond between two like atoms of a non-metal or metalloid to those atoms.", "The remaining notes are on the crystal's structure and ground state.", "In a crystal of molecules, the gap in r²SCAN+rVV10 was typically 35 to 45% narrower than by G₀W₀ in our tests."], "values": {"mean_charges_e": {"C": 0.37, "H": 0.07, "O": -1.18}, "charges_of_unlike_sites_e": {"C1": 0.41, "C2": 1.7, "C3": 0.5, "C4": -0.02, "C5": 0.48, "C6": -0.04, "C7": -0.03, "C8": -0.01, "O1": -1.16, "O2": -1.23, "O3": -1.16}, "mean_basin_volumes_Å3": {"C": 9.2, "H": 6.2, "O": 14.4}}, "structure": {"cell": {"a": 6.78, "b": 7.298, "c": 7.922, "alpha": 67.8, "beta": 73.83, "gamma": 73.55}, "sites": [["C", "2i", 0.0057, 0.2664, 0.4056], ["C", "2i", 0.1805, 0.4699, 0.1288], ["C", "2i", 0.2446, 0.6724, 0.0424], ["C", "2i", 0.3426, 0.0428, 0.8159], ["C", "2i", 0.3883, 0.8823, 0.7507], ["C", "2i", 0.3816, 0.2324, 0.6922], ["C", "2i", 0.4679, 0.26, 0.5082], ["C", "2i", 0.4797, 0.9035, 0.5607], ["H", "2i", 0.0593, 0.7267, 0.4547], ["H", "2i", 0.115, 0.7357, 0.6595], ["H", "2i", 0.1008, 0.7883, 0.0471], ["H", "2i", 0.1319, 0.1348, 0.4065], ["H", "2i", 0.28, 0.0278, 0.9607], ["H", "2i", 0.3437, 0.6838, 0.125], ["H", "2i", 0.339, 0.3559, 0.7478], ["H", "2i", 0.5059, 0.5932, 0.5862], ["O", "2i", 0.0867, 0.4486, 0.3048], ["O", "2i", 0.2056, 0.3477, 0.0523], ["O", "2i", 0.3514, 0.6942, 0.8578]], "relaxed_in": "r²SCAN+rVV10", "starting_structure": "a measured one from the Crystallography Open Database"}, "ground_state": {"method": "r²SCAN+rVV10", "program": "our DFT code", "energy_above_hull_meV_per_atom": 226, "magnetic_order": "none"}, "notes_on_the_results": {"notes": ["The basins leave out 3% of the cell, where the density is under 0.001 electrons per bohr³.", "The remaining notes are on the crystal's structure and ground state.", "Its volume ends 8% smaller than in the measured structure from which it began. The calculation leaves out thermal and zero-point expansion."]}, "run_times": {"this_property": ["Our DFT code, r²SCAN+rVV10 single point with Bader charges (38 atoms, 144 k-points): 36 s on 16 vCPUs (Intel Xeon)."]}}